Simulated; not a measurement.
{"material": "Hf₃Rh₅ on SiGe(001)", "family": "metallic compounds on silicon and germanium", "design": {"semiconductor": "SiGe", "face": "(001)", "contact": "Hf3Rh5"}, "name": "Hf₃Rh₅ on SiGe(001)", "semiconductor": "SiGe", "semiconductor_face": "(001)", "contact": "Hf3Rh5", "contact_structure": "relaxed from COD 1523697", "contact_space_group": "Pbam", "spin": "none, so any magnetic order is left out", "terminating_element": null, "segregated_element": null, "method": "Periodic cells of alternating semiconductor and contact, each with two interfaces and its own orientation of the contact, which takes the strain. The learned potential PET-MAD chose each cell's endings and arrangement. Our DFT code then relaxed all but the semiconductor's middle in r²SCAN (PAW, 480 eV). A barrier joins r²SCAN's Fermi level to the bulk's HSE06 band edges through the electrostatic potential in that middle, with spin–orbit coupling in the valence edge. It and the interface energy are means of the cell's two interfaces. The interface energy is against the bulk semiconductor and the strained contact, whose strain energy is the learned potential's, at the chemical potentials given, which are in the middle of any range that is left free, and against the pure element for any added atoms. That with no reservoir has each cell at the potentials that favour it least, of those that the two crystals allow. A relaxation has settled once its forces are under 0.12 eV/Å and the next step promises under 0.03 eV, or once they are under 0.35 eV/Å and two steps have gained under 0.03 eV.", "check_against_measurements": {"summary": "This method failed its comparison with measurements on such contacts. Against published barriers of 12 compound contacts on Si and Ge, half of them sputtered nitrides and most with one reading, it was 0.30 eV off (root mean square). The difference between two contacts was 0.36 eV off, which is worse than the 0.26 eV of predicting none, and had the right sign in only 7 of 18 pairs that differ by 0.2 eV or more. Three of the nitrides, including the worst miss, had an amorphous layer at the interface, which the calculation lacks, but it fails without them too. SiGe and interface energies are unchecked. So these values are this method's, and aren't known to be a real contact's.", "properties": {}}, "notes": ["every interface is clean and at 0 K; the search lets the outer 3 to 4 Å of each crystal mix, which for a reactive metal can take up most or all of the contact, as that may be only 11 Å thick", "the search is short and can miss the lowest arrangement, and the barriers have no image lowering or band bending", "the k-mesh is shifted to leave out the zone's centre, so states at a band's very edge aren't sampled; a negative barrier means that the Fermi level lies in the band, and its size is rough", "VASP supplied the band edges' small steps from the k-mesh to the true extrema, and the spin–orbit shift", "SiGe is an ordered crystal, which stands for the alloy with equal parts"], "caution": "Some of these results are doubtful; see the notes after them.", "electron_barrier_eV": 0.69, "hole_barrier_eV": 0.34, "hse06_band_gap_eV": 1.03, "interface_energy_J_per_m2": 0.37, "interface_energy_with_no_reservoir_J_per_m2": 0.64, "values_are": "means over the cells", "cells_without_a_result": 0, "barrier_standard_error_eV": 0.1, "barrier_standard_error_is": "from the 0.14 eV by which such a contact's cells usually scatter", "chemical_potentials_against_the_elements_eV": {"Si": 0.01, "Ge": 0.01, "Hf": -1.26, "Rh": -0.75}, "cells": [{"contact_face": "(010)", "contact_strains_percent": [-0.6, -2.5], "area_angstrom2": 92.2, "formula": "Ge48Hf44Rh78Si55", "electron_barrier_eV": 0.68, "hole_barrier_eV": 0.35, "interface_energy_J_per_m2": 0.38, "rough_electron_barriers_at_the_semiconductors_upper_and_lower_faces_from_the_field_in_its_middle_eV": [0.62, 0.75], "depth_of_the_deepest_atom_whose_bonding_differs_from_the_bulks_angstrom": 3.9, "k_mesh": [6, 2, 1], "largest_force_eV_per_angstrom": 0.117, "relaxation_settled": true, "thickest_mixed_layer_angstrom": 1.4, "contact_atoms": 122, "contact_atoms_over_3.6_angstrom_from_the_semiconductors": 87, "structure_from_the_learned_potential": {"lattice_angstrom": [[3.921, 3.921, 0.0], [-11.762, 11.762, 0.0], [-1.209, 4.784, 44.431]], "species": ["Rh", "Rh", "Rh", "Rh", "Hf", "Hf", "Hf", "Hf", "Rh", "Rh", "Rh", "Rh", "Rh", "Rh", "Rh", "Rh", "Hf", "Hf", "Hf", "Hf", "Rh", "Rh", "Rh", "Rh", "Si", "Si", "Si", "Si", "Si", "Si", "Rh", "Ge", "Ge", "Ge", "Ge", "Ge", "Ge", "Si", "Si", "Si", "Si", "Si", "Si", "Ge", "Ge", "Ge", "Ge", "Ge", "Ge", "Si", "Si", "Si", "Si", "Si", "Si", "Ge", "Ge", "Ge", "Ge", "Ge", "Ge", "Si", "Si", "Si", "Si", "Si", "Si", "Ge", "Ge", "Ge", "Ge", "Ge", "Ge", "Si", "Si", "Si", "Si", "Si", "Si", "Ge", "Ge", "Ge", "Ge", "Ge", "Ge", "Si", "Si", "Si", "Si", "Si", "Si", "Ge", "Ge", "Ge", "Ge", "Ge", "Ge", "Si", "Si", "Si", "Si", "Si", "Si", "Ge", "Ge", "Ge", "Ge", "Ge", "Ge", "Si", "Si", "Si", "Si", "Si", "Si", "Ge", "Ge", "Ge", "Ge", "Ge", "Ge", "Si", "Rh", "Rh", "Si", "Si", "Si", "Si", "Si", "Rh", "Si", "Rh", "Rh", "Hf", "Hf", "Hf", "Hf", "Rh", "Rh", "Rh", "Rh", "Rh", "Rh", "Rh", "Rh", "Hf", "Hf", "Hf", "Hf", "Rh", "Rh", "Rh", "Rh", "Hf", "Hf", "Hf", "Hf", "Rh", "Rh", "Rh", "Rh", "Rh", "Rh", "Rh", "Rh", "Hf", "Hf", "Hf", "Hf", "Rh", "Rh", "Rh", "Rh", "Rh", "Rh", "Rh", "Rh", "Hf", "Hf", "Hf", "Hf", "Rh", "Rh", "Rh", "Rh", "Hf", "Hf", "Hf", "Hf", "Rh", "Rh", "Rh", "Rh", "Rh", "Rh", "Rh", "Rh", "Hf", "Hf", "Hf", "Hf", "Rh", "Rh", "Rh", "Rh", "Rh", "Rh", "Rh", "Rh", "Hf", "Hf", "Hf", "Hf", "Rh", "Rh", "Rh", "Rh", "Hf", "Hf", "Hf", "Hf", "Rh", "Rh", "Rh", "Rh"], "cartesian_positions_angstrom": [[-3.428, 9.235, -16.081], [-0.463, 6.297, -16.055], [-6.409, 12.18, -15.988], [2.486, 3.315, -15.985], [-2.533, 4.291, -15.738], [-5.428, 7.182, -15.728], [-8.435, 10.17, -15.684], [0.48, 1.283, -15.669], [-4.062, 11.582, -14.644], [-2.936, 6.784, -14.627], [-1.038, 8.686, -14.579], [-0.028, 3.78, -14.53], [1.924, 5.71, -14.534], [-6.0, 9.619, -14.483], [-8.812, 12.616, -14.449], [-6.937, 14.562, -14.428], [2.367, 3.394, -13.361], [-3.54, 9.319, -13.339], [-6.314, 11.983, -13.268], [-0.383, 6.144, -13.292], [-2.614, 4.503, -13.078], [-5.225, 7.11, -13.043], [0.586, 1.372, -12.838], [-8.466, 10.167, -12.81], [-1.193, 2.827, -12.617], [-7.193, 8.188, -12.571], [-2.944, 6.834, -12.187], [-0.977, 8.659, -12.176], [-10.727, 10.884, -12.115], [-8.936, 12.414, -12.096], [-5.819, 9.818, -11.612], [0.047, 5.293, -10.549], [-3.786, 10.573, -10.482], [-0.005, 2.632, -10.403], [-7.965, 9.267, -10.349], [-7.894, 13.647, -10.328], [-3.862, 5.792, -10.234], [-5.879, 9.861, -9.156], [1.94, 5.884, -9.097], [1.897, 2.092, -9.01], [-1.813, 5.729, -9.02], [-5.899, 5.998, -9.014], [-5.936, 13.632, -8.963], [-1.963, 7.824, -7.728], [-9.823, 11.788, -7.7], [-5.833, 7.938, -7.639], [-5.919, 11.703, -7.592], [2.01, 3.998, -7.595], [-1.985, 3.852, -7.582], [-7.826, 7.847, -6.259], [-7.883, 11.758, -6.246], [-0.038, 7.843, -6.249], [-3.889, 7.845, -6.258], [0.027, 0.005, -6.232], [0.01, 3.916, -6.24], [-7.841, 9.802, -4.852], [-7.841, 13.722, -4.852], [-3.921, 5.881, -4.852], [-3.921, 9.802, -4.852], [0.0, 1.96, -4.852], [0.0, 5.881, -4.852], [-5.881, 5.881, -3.465], [-5.881, 9.802, -3.465], [1.96, 5.881, -3.465], [-1.96, 5.881, -3.465], [-9.802, 9.802, -3.465], [1.96, 1.96, -3.465], [-5.881, 7.841, -2.079], [-5.881, 11.762, -2.079], [-1.96, 3.921, -2.079], [-1.96, 7.841, -2.079], [-9.802, 11.762, -2.079], [1.96, 3.921, -2.079], [0.0, 7.841, -0.693], [-3.921, 7.841, -0.693], [0.0, 0.0, -0.693], [0.0, 3.921, -0.693], [-3.921, 11.762, -0.693], [-7.841, 11.762, -0.693], [-3.921, 5.881, 0.693], [-3.921, 9.802, 0.693], [0.0, 1.96, 0.693], [0.0, 5.881, 0.693], [-7.841, 9.802, 0.693], [-7.841, 13.722, 0.693], [1.96, 5.881, 2.079], [-1.96, 5.881, 2.079], [-9.802, 9.802, 2.079], [1.96, 1.96, 2.079], [-5.881, 5.881, 2.079], [-5.881, 9.802, 2.079], [-1.96, 3.921, 3.465], [-1.96, 7.841, 3.465], [-9.802, 11.762, 3.465], [1.96, 3.921, 3.465], [-5.881, 7.841, 3.465], [-5.881, 11.762, 3.465], [0.0, 0.0, 4.852], [0.0, 3.921, 4.852], [-3.921, 11.762, 4.852], [-7.841, 11.762, 4.852], [0.0, 7.841, 4.852], [-3.921, 7.841, 4.852], [-0.054, 1.963, 6.276], [0.045, 5.841, 6.3], [-7.794, 9.78, 6.236], [-7.864, 13.734, 6.17], [-3.943, 5.919, 6.219], [-3.934, 9.798, 6.281], [1.967, 1.961, 7.56], [-5.904, 13.663, 7.496], [-1.991, 5.836, 7.59], [-5.876, 5.931, 7.664], [-5.879, 9.794, 7.738], [1.983, 5.819, 7.841], [-9.675, 11.704, 8.768], [-1.454, 7.842, 8.871], [-2.77, 4.095, 9.102], [-6.045, 11.839, 9.027], [-5.91, 7.831, 9.188], [1.838, 3.749, 9.182], [0.131, 0.557, 9.931], [-7.88, 10.752, 10.175], [-1.562, 2.316, 10.245], [-4.038, 12.126, 10.42], [-2.622, 7.127, 10.874], [-4.393, 5.423, 10.946], [0.055, 3.868, 10.896], [-9.216, 11.881, 11.594], [-4.88, 7.725, 11.54], [-6.365, 9.696, 11.548], [-2.093, 4.836, 11.568], [0.77, 1.738, 11.864], [-6.245, 12.594, 12.014], [0.026, 6.647, 12.066], [-3.111, 9.73, 12.097], [2.692, 3.761, 12.182], [-7.451, 8.208, 13.081], [-2.506, 7.269, 13.201], [0.349, 4.275, 13.256], [-4.514, 5.287, 13.277], [-1.616, 2.339, 13.288], [-8.513, 13.164, 13.365], [-10.513, 11.097, 13.366], [-5.403, 10.254, 13.454], [-7.978, 10.667, 14.362], [-2.075, 4.806, 14.415], [-4.963, 7.738, 14.442], [0.814, 1.855, 14.556], [-6.069, 12.578, 14.726], [-0.2, 6.704, 14.736], [-3.024, 9.619, 14.768], [2.704, 3.765, 14.896], [-3.878, 11.797, 15.994], [-6.834, 14.728, 16.109], [1.939, 5.954, 16.072], [-0.909, 8.856, 16.096], [-5.837, 9.848, 16.075], [-8.78, 12.764, 16.072], [-0.008, 4.0, 16.079], [-2.884, 6.908, 16.029], [-5.613, 7.148, 17.223], [-8.525, 10.062, 17.199], [0.239, 1.266, 17.264], [-2.661, 4.223, 17.288], [-3.738, 8.998, 17.68], [-6.684, 11.929, 17.676], [2.108, 3.128, 17.697], [-0.82, 6.072, 17.716], [-4.234, 11.454, 18.712], [-7.191, 14.382, 18.75], [1.628, 5.585, 18.765], [-1.297, 8.524, 18.765], [-6.199, 9.489, 18.887], [-9.15, 12.421, 18.889], [-0.325, 3.614, 18.913], [-3.262, 6.568, 18.895], [-5.71, 7.052, 19.959], [-8.647, 9.981, 19.949], [0.168, 1.163, 19.973], [-2.774, 4.116, 19.99], [-3.648, 9.115, 20.384], [-6.585, 12.045, 20.377], [2.23, 3.227, 20.394], [-0.711, 6.172, 20.408], [-5.835, 9.864, 21.586], [-8.771, 12.8, 21.579], [0.046, 3.981, 21.599], [-2.9, 6.931, 21.593], [-3.876, 11.823, 21.578], [-6.812, 14.76, 21.586], [2.004, 5.942, 21.595], [-0.94, 8.886, 21.602], [-5.082, 7.68, 22.79], [-8.022, 10.618, 22.782], [0.803, 1.791, 22.786], [-2.142, 4.74, 22.794], [-3.023, 9.745, 23.211], [-5.958, 12.68, 23.207], [2.858, 3.856, 23.208], [-0.08, 6.795, 23.218], [-5.464, 10.242, 24.279], [-8.413, 13.176, 24.272], [0.409, 4.351, 24.295], [-2.524, 7.292, 24.288], [-7.418, 8.285, 24.42], [-10.383, 11.217, 24.434], [-1.548, 2.393, 24.432], [-4.483, 5.326, 24.441], [-4.957, 7.772, 25.488], [-7.938, 10.742, 25.481], [0.9, 1.899, 25.484], [-2.032, 4.848, 25.489], [-3.096, 9.631, 25.925], [-6.072, 12.607, 25.926], [2.753, 3.76, 25.932], [-0.169, 6.703, 25.944], [-3.853, 11.845, 27.071], [-6.823, 14.799, 27.145], [2.021, 5.954, 27.102], [-0.897, 8.898, 27.128], [-5.838, 9.871, 27.083], [-8.789, 12.839, 27.106], [0.044, 3.984, 27.15], [-2.854, 6.926, 27.143]]}, "structure_relaxed_in_r2scan": {"lattice_angstrom": [[3.921, 3.921, 0.0], [-11.762, 11.762, 0.0], [-1.218, 4.787, 44.39]], "species": ["Rh", "Rh", "Rh", "Rh", "Hf", "Hf", "Hf", "Hf", "Rh", "Rh", "Rh", "Rh", "Rh", "Rh", "Rh", "Rh", "Hf", "Hf", "Hf", "Hf", "Rh", "Rh", "Rh", "Rh", "Si", "Si", "Si", "Si", "Si", "Si", "Rh", "Ge", "Ge", "Ge", "Ge", "Ge", "Ge", "Si", "Si", "Si", "Si", "Si", "Si", "Ge", "Ge", "Ge", "Ge", "Ge", "Ge", "Si", "Si", "Si", "Si", "Si", "Si", "Ge", "Ge", "Ge", "Ge", "Ge", "Ge", "Si", "Si", "Si", "Si", "Si", "Si", "Ge", "Ge", "Ge", "Ge", "Ge", "Ge", "Si", "Si", "Si", "Si", "Si", "Si", "Ge", "Ge", "Ge", "Ge", "Ge", "Ge", "Si", "Si", "Si", "Si", "Si", "Si", "Ge", "Ge", "Ge", "Ge", "Ge", "Ge", "Si", "Si", "Si", "Si", "Si", "Si", "Ge", "Ge", "Ge", "Ge", "Ge", "Ge", "Si", "Si", "Si", "Si", "Si", "Si", "Ge", "Ge", "Ge", "Ge", "Ge", "Ge", "Si", "Rh", "Rh", "Si", "Si", "Si", "Si", "Si", "Rh", "Si", "Rh", "Rh", "Hf", "Hf", "Hf", "Hf", "Rh", "Rh", "Rh", "Rh", "Rh", "Rh", "Rh", "Rh", "Hf", "Hf", "Hf", "Hf", "Rh", "Rh", "Rh", "Rh", "Hf", "Hf", "Hf", "Hf", "Rh", "Rh", "Rh", "Rh", "Rh", "Rh", "Rh", "Rh", "Hf", "Hf", "Hf", "Hf", "Rh", "Rh", "Rh", "Rh", "Rh", "Rh", "Rh", "Rh", "Hf", "Hf", "Hf", "Hf", "Rh", "Rh", "Rh", "Rh", "Hf", "Hf", "Hf", "Hf", "Rh", "Rh", "Rh", "Rh", "Rh", "Rh", "Rh", "Rh", "Hf", "Hf", "Hf", "Hf", "Rh", "Rh", "Rh", "Rh", "Rh", "Rh", "Rh", "Rh", "Hf", "Hf", "Hf", "Hf", "Rh", "Rh", "Rh", "Rh", "Hf", "Hf", "Hf", "Hf", "Rh", "Rh", "Rh", "Rh"], "cartesian_positions_angstrom": [[-3.429, 9.231, -16.054], [-0.451, 6.269, -16.052], [-6.408, 12.17, -15.95], [2.485, 3.322, -15.952], [-2.519, 4.281, -15.761], [-5.419, 7.168, -15.737], [-8.419, 10.168, -15.677], [0.491, 1.288, -15.667], [-4.032, 11.605, -14.598], [-2.923, 6.754, -14.655], [-1.012, 8.667, -14.589], [-0.019, 3.784, -14.522], [1.935, 5.735, -14.503], [-5.967, 9.61, -14.478], [-8.828, 12.611, -14.441], [-6.929, 14.568, -14.395], [2.365, 3.406, -13.332], [-3.54, 9.303, -13.327], [-6.304, 11.93, -13.236], [-0.394, 6.132, -13.266], [-2.608, 4.453, -13.104], [-5.206, 7.089, -13.083], [0.598, 1.356, -12.825], [-8.491, 10.132, -12.814], [-1.159, 2.841, -12.583], [-7.137, 8.182, -12.541], [-2.913, 6.828, -12.186], [-1.008, 8.625, -12.178], [-10.725, 10.861, -12.076], [-8.929, 12.391, -12.07], [-5.823, 9.851, -11.574], [0.017, 5.273, -10.536], [-3.805, 10.605, -10.395], [-0.016, 2.617, -10.366], [-7.939, 9.251, -10.279], [-7.9, 13.626, -10.307], [-3.889, 5.766, -10.273], [-5.872, 9.895, -9.098], [1.91, 5.862, -9.082], [1.894, 2.076, -8.992], [-1.85, 5.71, -9.02], [-5.885, 6.013, -8.998], [-5.939, 13.648, -8.938], [-1.969, 7.82, -7.738], [-9.828, 11.792, -7.683], [-5.826, 7.942, -7.618], [-5.912, 11.735, -7.559], [1.991, 3.983, -7.583], [-1.994, 3.845, -7.576], [-7.818, 7.854, -6.244], [-7.884, 11.759, -6.232], [-0.046, 7.842, -6.249], [-3.878, 7.842, -6.249], [0.016, 0.002, -6.222], [-0.004, 3.912, -6.231], [-7.841, 9.802, -4.852], [-7.841, 13.722, -4.852], [-3.921, 5.881, -4.852], [-3.921, 9.802, -4.852], [0.0, 1.96, -4.852], [0.0, 5.881, -4.852], [-5.881, 5.881, -3.465], [-5.881, 9.802, -3.465], [1.96, 5.881, -3.465], [-1.96, 5.881, -3.465], [-9.802, 9.802, -3.465], [1.96, 1.96, -3.465], [-5.881, 7.841, -2.079], [-5.881, 11.762, -2.079], [-1.96, 3.921, -2.079], [-1.96, 7.841, -2.079], [-9.802, 11.762, -2.079], [1.96, 3.921, -2.079], [0.0, 7.841, -0.693], [-3.921, 7.841, -0.693], [0.0, 0.0, -0.693], [0.0, 3.921, -0.693], [-3.921, 11.762, -0.693], [-7.841, 11.762, -0.693], [-3.921, 5.881, 0.693], [-3.921, 9.802, 0.693], [0.0, 1.96, 0.693], [0.0, 5.881, 0.693], [-7.841, 9.802, 0.693], [-7.841, 13.722, 0.693], [1.96, 5.881, 2.079], [-1.96, 5.881, 2.079], [-9.802, 9.802, 2.079], [1.96, 1.96, 2.079], [-5.881, 5.881, 2.079], [-5.881, 9.802, 2.079], [-1.96, 3.921, 3.465], [-1.96, 7.841, 3.465], [-9.802, 11.762, 3.465], [1.96, 3.921, 3.465], [-5.881, 7.841, 3.465], [-5.881, 11.762, 3.465], [0.0, 0.0, 4.852], [0.0, 3.921, 4.852], [-3.921, 11.762, 4.852], [-7.841, 11.762, 4.852], [0.0, 7.841, 4.852], [-3.921, 7.841, 4.852], [-0.04, 1.962, 6.266], [0.056, 5.836, 6.317], [-7.789, 9.777, 6.247], [-7.84, 13.74, 6.18], [-3.954, 5.914, 6.209], [-3.92, 9.801, 6.26], [1.979, 1.938, 7.552], [-5.893, 13.631, 7.528], [-2.011, 5.811, 7.581], [-5.881, 5.941, 7.659], [-5.847, 9.787, 7.707], [2.018, 5.808, 7.843], [-9.741, 11.702, 8.778], [-1.472, 7.825, 8.82], [-2.852, 4.107, 9.109], [-6.046, 11.784, 9.044], [-5.917, 7.845, 9.176], [1.811, 3.713, 9.192], [0.054, 0.629, 9.864], [-7.931, 10.728, 10.166], [-1.559, 2.377, 10.217], [-4.042, 12.149, 10.411], [-2.59, 7.174, 10.854], [-4.361, 5.449, 10.968], [0.022, 3.89, 10.905], [-9.279, 11.867, 11.539], [-4.841, 7.726, 11.506], [-6.321, 9.679, 11.462], [-2.088, 4.883, 11.607], [0.739, 1.746, 11.824], [-6.258, 12.6, 11.979], [0.035, 6.669, 12.094], [-3.083, 9.757, 12.065], [2.695, 3.756, 12.162], [-7.453, 8.222, 13.01], [-2.514, 7.278, 13.178], [0.341, 4.271, 13.232], [-4.496, 5.312, 13.316], [-1.61, 2.342, 13.308], [-8.53, 13.15, 13.292], [-10.536, 11.11, 13.333], [-5.424, 10.245, 13.393], [-7.971, 10.662, 14.362], [-2.074, 4.816, 14.447], [-4.99, 7.764, 14.447], [0.824, 1.855, 14.541], [-6.084, 12.608, 14.681], [-0.206, 6.722, 14.754], [-3.031, 9.62, 14.735], [2.712, 3.758, 14.852], [-3.915, 11.785, 15.956], [-6.808, 14.749, 16.104], [1.946, 5.945, 16.059], [-0.909, 8.906, 16.12], [-5.872, 9.846, 16.046], [-8.772, 12.774, 16.039], [-0.003, 3.992, 16.057], [-2.887, 6.932, 16.017], [-5.633, 7.189, 17.227], [-8.518, 10.06, 17.212], [0.254, 1.286, 17.256], [-2.655, 4.224, 17.272], [-3.74, 9.029, 17.661], [-6.679, 11.95, 17.662], [2.137, 3.137, 17.673], [-0.814, 6.095, 17.686], [-4.225, 11.477, 18.681], [-7.177, 14.397, 18.72], [1.639, 5.591, 18.721], [-1.301, 8.537, 18.732], [-6.189, 9.51, 18.875], [-9.141, 12.436, 18.873], [-0.32, 3.625, 18.89], [-3.263, 6.575, 18.874], [-5.702, 7.074, 19.957], [-8.634, 10.006, 19.947], [0.186, 1.18, 19.966], [-2.758, 4.129, 19.974], [-3.639, 9.127, 20.35], [-6.573, 12.063, 20.349], [2.237, 3.244, 20.358], [-0.7, 6.182, 20.365], [-5.839, 9.866, 21.573], [-8.771, 12.81, 21.564], [0.042, 3.981, 21.582], [-2.897, 6.932, 21.57], [-3.88, 11.826, 21.564], [-6.81, 14.773, 21.564], [2.003, 5.945, 21.57], [-0.934, 8.891, 21.57], [-5.091, 7.668, 22.782], [-8.038, 10.612, 22.779], [0.787, 1.785, 22.786], [-2.154, 4.733, 22.788], [-3.032, 9.728, 23.175], [-5.982, 12.674, 23.179], [2.844, 3.842, 23.184], [-0.092, 6.782, 23.183], [-5.469, 10.237, 24.247], [-8.429, 13.167, 24.257], [0.407, 4.344, 24.277], [-2.53, 7.283, 24.266], [-7.428, 8.274, 24.409], [-10.4, 11.205, 24.428], [-1.554, 2.378, 24.425], [-4.489, 5.312, 24.426], [-4.97, 7.756, 25.472], [-7.953, 10.734, 25.463], [0.888, 1.887, 25.477], [-2.044, 4.827, 25.473], [-3.109, 9.622, 25.88], [-6.087, 12.598, 25.884], [2.744, 3.752, 25.906], [-0.177, 6.68, 25.899], [-3.856, 11.848, 27.03], [-6.813, 14.807, 27.122], [2.014, 5.952, 27.072], [-0.904, 8.883, 27.081], [-5.838, 9.867, 27.048], [-8.776, 12.85, 27.099], [0.036, 3.976, 27.136], [-2.848, 6.916, 27.112]]}}, {"contact_face": "(100)", "contact_strains_percent": [4.9, -4.9], "area_angstrom2": 92.2, "formula": "Ge54Hf25Rh45Si61", "electron_barrier_eV": 0.7, "hole_barrier_eV": 0.33, "interface_energy_J_per_m2": 0.37, "rough_electron_barriers_at_the_semiconductors_upper_and_lower_faces_from_the_field_in_its_middle_eV": [0.79, 0.61], "k_mesh": [4, 4, 1], "largest_force_eV_per_angstrom": 0.068, "relaxation_settled": true, "thickest_mixed_layer_angstrom": 2.1, "contact_atoms": 70, "contact_atoms_over_3.6_angstrom_from_the_semiconductors": 32, "structure_from_the_learned_potential": {"lattice_angstrom": [[3.921, 7.841, 0.0], [-7.841, 7.841, 0.0], [-0.487, -4.597, 38.264]], "species": ["Rh", "Rh", "Hf", "Hf", "Rh", "Rh", "Rh", "Rh", "Hf", "Rh", "Hf", "Rh", "Si", "Rh", "Rh", "Hf", "Rh", "Hf", "Rh", "Hf", "Rh", "Rh", "Si", "Si", "Si", "Si", "Si", "Ge", "Ge", "Ge", "Ge", "Ge", "Ge", "Si", "Si", "Si", "Si", "Si", "Si", "Ge", "Ge", "Ge", "Ge", "Ge", "Ge", "Si", "Si", "Si", "Si", "Si", "Si", "Ge", "Ge", "Ge", "Ge", "Ge", "Ge", "Si", "Si", "Si", "Si", "Si", "Si", "Ge", "Ge", "Ge", "Ge", "Ge", "Ge", "Si", "Si", "Si", "Si", "Si", "Si", "Ge", "Ge", "Ge", "Ge", "Ge", "Ge", "Si", "Si", "Si", "Si", "Si", "Si", "Ge", "Ge", "Ge", "Ge", "Ge", "Ge", "Si", "Si", "Si", "Si", "Si", "Si", "Ge", "Ge", "Ge", "Ge", "Ge", "Ge", "Si", "Si", "Si", "Si", "Si", "Si", "Ge", "Ge", "Ge", "Ge", "Ge", "Ge", "Si", "Si", "Si", "Si", "Si", "Si", "Ge", "Ge", "Ge", "Ge", "Ge", "Ge", "Rh", "Rh", "Rh", "Si", "Si", "Si", "Rh", "Si", "Si", "Hf", "Rh", "Rh", "Hf", "Si", "Si", "Hf", "Rh", "Hf", "Rh", "Rh", "Hf", "Rh", "Rh", "Hf", "Rh", "Rh", "Hf", "Hf", "Rh", "Rh", "Rh", "Rh", "Hf", "Hf", "Rh", "Rh", "Hf", "Hf", "Rh", "Rh", "Rh", "Rh", "Hf", "Hf", "Rh", "Rh", "Rh", "Rh", "Hf", "Hf", "Rh", "Rh", "Hf", "Hf", "Rh", "Rh"], "cartesian_positions_angstrom": [[-4.207, 5.121, -15.606], [-2.457, 8.901, -15.555], [-5.256, 12.582, -15.601], [-7.262, 8.776, -15.528], [0.19, 5.789, -15.49], [1.916, 9.508, -15.321], [-2.997, 11.506, -14.59], [-4.961, 7.696, -14.444], [-0.496, 10.585, -14.412], [2.693, 7.125, -14.293], [-2.381, 6.601, -14.26], [0.361, 3.314, -14.238], [-2.916, 14.025, -14.152], [-0.042, 8.029, -13.88], [-2.244, 3.964, -13.375], [-5.274, 10.27, -13.259], [-4.983, 5.258, -12.922], [1.03, 5.71, -12.899], [-2.705, 8.912, -12.766], [2.164, 9.121, -12.71], [-4.24, 12.922, -12.552], [-7.025, 7.87, -12.348], [-2.574, 11.291, -12.225], [-4.591, 7.614, -12.045], [-0.36, 3.641, -11.922], [-0.701, 7.969, -11.703], [-3.72, 3.795, -11.582], [-3.65, 9.821, -10.517], [-3.973, 14.14, -10.516], [0.171, 1.681, -10.541], [-4.118, 5.89, -10.378], [-0.184, 5.846, -10.421], [0.081, 9.707, -10.204], [-5.73, 9.83, -9.162], [1.895, 5.974, -9.121], [-2.1, 5.861, -9.04], [-2.109, 13.74, -9.0], [-1.779, 1.848, -9.011], [-1.902, 9.818, -8.89], [-5.85, 11.806, -7.749], [-5.854, 7.888, -7.672], [-1.948, 3.879, -7.671], [-1.975, 7.804, -7.597], [-1.992, 11.806, -7.572], [1.957, 7.803, -7.574], [0.032, 0.005, -6.246], [0.029, 3.925, -6.289], [-0.01, 7.837, -6.22], [-3.905, 3.918, -6.249], [-3.936, 7.842, -6.233], [-3.962, 11.767, -6.24], [0.0, 1.96, -4.852], [0.0, 5.881, -4.852], [0.0, 9.802, -4.852], [-3.921, 5.881, -4.852], [-3.921, 9.802, -4.852], [-3.921, 13.722, -4.852], [-1.96, 13.722, -3.465], [-5.881, 9.802, -3.465], [1.96, 5.881, -3.465], [1.96, 9.802, -3.465], [-1.96, 5.881, -3.465], [-1.96, 9.802, -3.465], [-5.881, 7.841, -2.079], [1.96, 3.921, -2.079], [1.96, 7.841, -2.079], [-1.96, 3.921, -2.079], [-1.96, 7.841, -2.079], [-1.96, 11.762, -2.079], [-3.921, 3.921, -0.693], [-3.921, 7.841, -0.693], [-3.921, 11.762, -0.693], [0.0, 0.0, -0.693], [0.0, 3.921, -0.693], [0.0, 7.841, -0.693], [-3.921, 5.881, 0.693], [-3.921, 9.802, 0.693], [-3.921, 13.722, 0.693], [0.0, 1.96, 0.693], [0.0, 5.881, 0.693], [0.0, 9.802, 0.693], [1.96, 9.802, 2.079], [-1.96, 5.881, 2.079], [-1.96, 9.802, 2.079], [-5.881, 5.881, 2.079], [-5.881, 9.802, 2.079], [1.96, 5.881, 2.079], [-1.96, 3.921, 3.465], [-1.96, 7.841, 3.465], [-1.96, 11.762, 3.465], [-5.881, 7.841, 3.465], [1.96, 3.921, 3.465], [1.96, 7.841, 3.465], [0.0, 0.0, 4.852], [0.0, 3.921, 4.852], [0.0, 7.841, 4.852], [-3.921, 3.921, 4.852], [-3.921, 7.841, 4.852], [-3.921, 11.762, 4.852], [-0.004, 1.954, 6.276], [0.036, 5.879, 6.216], [-0.002, 9.798, 6.254], [-3.911, 5.892, 6.238], [-3.896, 9.787, 6.246], [-3.982, 13.728, 6.235], [-2.01, 13.72, 7.564], [-1.898, 5.911, 7.587], [-5.845, 9.717, 7.644], [-1.949, 9.813, 7.673], [1.932, 9.822, 7.686], [1.922, 5.9, 7.699], [-5.764, 11.684, 8.979], [-1.983, 7.825, 9.026], [-1.844, 11.827, 8.993], [-1.962, 4.0, 9.022], [-6.0, 7.743, 9.07], [1.812, 7.887, 9.135], [-3.962, 7.143, 10.217], [0.07, 3.733, 10.268], [-3.76, 11.773, 10.396], [-3.867, 4.669, 10.383], [3.773, 7.738, 10.502], [-0.172, 8.079, 10.61], [-4.001, 9.672, 11.511], [0.806, 5.348, 11.765], [-0.164, 1.896, 11.834], [-4.317, 13.644, 11.945], [-0.736, 10.118, 11.995], [-3.288, 6.919, 12.535], [-2.652, 11.843, 12.721], [-0.419, 7.193, 12.747], [-3.55, 4.378, 12.765], [-5.81, 9.819, 13.078], [-1.962, 2.73, 13.442], [-1.21, 5.037, 13.459], [-2.486, 9.067, 13.416], [-5.379, 5.678, 13.858], [1.553, 7.486, 14.063], [1.82, 4.713, 14.237], [-3.834, 14.01, 14.384], [-5.073, 7.915, 14.422], [0.023, 0.9, 14.534], [-3.766, 10.731, 14.468], [-0.797, 8.425, 14.863], [-0.903, 11.108, 15.236], [-0.148, 6.197, 15.389], [-2.913, 6.495, 15.435], [1.352, 9.44, 15.51], [-5.881, 10.341, 15.591], [-0.858, 3.664, 15.929], [-5.484, 5.58, 16.318], [-3.147, 9.294, 16.242], [2.281, 7.01, 16.724], [-3.034, 4.374, 17.073], [-0.68, 8.348, 17.172], [-3.831, 11.971, 17.078], [-5.618, 8.056, 17.112], [1.314, 4.651, 17.168], [-0.206, 1.382, 17.21], [-3.302, 6.904, 18.061], [-1.42, 10.931, 17.949], [-0.818, 6.02, 18.239], [1.139, 9.898, 18.306], [-3.636, 14.302, 18.387], [-5.669, 10.338, 18.461], [-5.274, 5.422, 19.141], [-3.25, 9.356, 18.989], [1.575, 7.408, 19.244], [-0.447, 3.501, 18.997], [-0.991, 8.45, 19.882], [-2.925, 4.462, 19.848], [1.974, 4.85, 19.904], [0.071, 0.994, 19.918], [-3.391, 11.778, 20.044], [-5.25, 7.897, 20.056], [-0.33, 6.048, 20.948], [1.418, 9.713, 21.012], [-2.899, 6.753, 21.064], [-0.971, 10.781, 21.141], [-3.877, 14.332, 21.144], [-5.92, 10.415, 21.237], [1.676, 7.349, 22.069], [-0.632, 3.595, 21.66], [-5.383, 5.443, 22.051], [-3.304, 9.371, 21.785]]}, "structure_relaxed_in_r2scan": {"lattice_angstrom": [[3.921, 7.841, 0.0], [-7.841, 7.841, 0.0], [-0.492, -4.569, 38.226]], "species": ["Rh", "Rh", "Hf", "Hf", "Rh", "Rh", "Rh", "Rh", "Hf", "Rh", "Hf", "Rh", "Si", "Rh", "Rh", "Hf", "Rh", "Hf", "Rh", "Hf", "Rh", "Rh", "Si", "Si", "Si", "Si", "Si", "Ge", "Ge", "Ge", "Ge", "Ge", "Ge", "Si", "Si", "Si", "Si", "Si", "Si", "Ge", "Ge", "Ge", "Ge", "Ge", "Ge", "Si", "Si", "Si", "Si", "Si", "Si", "Ge", "Ge", "Ge", "Ge", "Ge", "Ge", "Si", "Si", "Si", "Si", "Si", "Si", "Ge", "Ge", "Ge", "Ge", "Ge", "Ge", "Si", "Si", "Si", "Si", "Si", "Si", "Ge", "Ge", "Ge", "Ge", "Ge", "Ge", "Si", "Si", "Si", "Si", "Si", "Si", "Ge", "Ge", "Ge", "Ge", "Ge", "Ge", "Si", "Si", "Si", "Si", "Si", "Si", "Ge", "Ge", "Ge", "Ge", "Ge", "Ge", "Si", "Si", "Si", "Si", "Si", "Si", "Ge", "Ge", "Ge", "Ge", "Ge", "Ge", "Si", "Si", "Si", "Si", "Si", "Si", "Ge", "Ge", "Ge", "Ge", "Ge", "Ge", "Rh", "Rh", "Rh", "Si", "Si", "Si", "Rh", "Si", "Si", "Hf", "Rh", "Rh", "Hf", "Si", "Si", "Hf", "Rh", "Hf", "Rh", "Rh", "Hf", "Rh", "Rh", "Hf", "Rh", "Rh", "Hf", "Hf", "Rh", "Rh", "Rh", "Rh", "Hf", "Hf", "Rh", "Rh", "Hf", "Hf", "Rh", "Rh", "Rh", "Rh", "Hf", "Hf", "Rh", "Rh", "Rh", "Rh", "Hf", "Hf", "Rh", "Rh", "Hf", "Hf", "Rh", "Rh"], "cartesian_positions_angstrom": [[-4.2, 5.113, -15.574], [-2.484, 8.918, -15.538], [-5.274, 12.588, -15.574], [-7.285, 8.738, -15.492], [0.2, 5.815, -15.476], [1.916, 9.502, -15.345], [-3.004, 11.514, -14.564], [-5.008, 7.642, -14.401], [-0.526, 10.605, -14.371], [2.639, 7.163, -14.242], [-2.376, 6.622, -14.233], [0.365, 3.317, -14.194], [-2.98, 14.011, -14.161], [-0.016, 8.063, -13.874], [-2.201, 3.99, -13.339], [-5.285, 10.26, -13.259], [-5.044, 5.198, -12.889], [1.009, 5.714, -12.876], [-2.737, 8.899, -12.762], [2.166, 9.188, -12.678], [-4.299, 12.936, -12.588], [-7.076, 7.892, -12.327], [-2.693, 11.304, -12.154], [-4.639, 7.605, -12.02], [-0.359, 3.666, -11.848], [-0.743, 7.956, -11.732], [-3.694, 3.814, -11.585], [-3.626, 9.732, -10.493], [-3.972, 14.091, -10.52], [0.147, 1.679, -10.5], [-4.106, 5.865, -10.359], [-0.161, 5.857, -10.384], [0.078, 9.688, -10.235], [-5.731, 9.833, -9.157], [1.928, 5.984, -9.088], [-2.079, 5.877, -9.014], [-2.112, 13.724, -8.992], [-1.803, 1.858, -8.988], [-1.884, 9.792, -8.876], [-5.841, 11.799, -7.735], [-5.855, 7.881, -7.674], [-1.951, 3.889, -7.661], [-1.959, 7.807, -7.57], [-1.99, 11.79, -7.573], [1.948, 7.817, -7.553], [0.03, 0.007, -6.243], [0.03, 3.926, -6.286], [-0.004, 7.834, -6.2], [-3.909, 3.915, -6.246], [-3.935, 7.843, -6.232], [-3.95, 11.764, -6.233], [0.0, 1.96, -4.852], [0.0, 5.881, -4.852], [0.0, 9.802, -4.852], [-3.921, 5.881, -4.852], [-3.921, 9.802, -4.852], [-3.921, 13.722, -4.852], [-1.96, 13.722, -3.465], [-5.881, 9.802, -3.465], [1.96, 5.881, -3.465], [1.96, 9.802, -3.465], [-1.96, 5.881, -3.465], [-1.96, 9.802, -3.465], [-5.881, 7.841, -2.079], [1.96, 3.921, -2.079], [1.96, 7.841, -2.079], [-1.96, 3.921, -2.079], [-1.96, 7.841, -2.079], [-1.96, 11.762, -2.079], [-3.921, 3.921, -0.693], [-3.921, 7.841, -0.693], [-3.921, 11.762, -0.693], [0.0, 0.0, -0.693], [0.0, 3.921, -0.693], [0.0, 7.841, -0.693], [-3.921, 5.881, 0.693], [-3.921, 9.802, 0.693], [-3.921, 13.722, 0.693], [0.0, 1.96, 0.693], [0.0, 5.881, 0.693], [0.0, 9.802, 0.693], [1.96, 9.802, 2.079], [-1.96, 5.881, 2.079], [-1.96, 9.802, 2.079], [-5.881, 5.881, 2.079], [-5.881, 9.802, 2.079], [1.96, 5.881, 2.079], [-1.96, 3.921, 3.465], [-1.96, 7.841, 3.465], [-1.96, 11.762, 3.465], [-5.881, 7.841, 3.465], [1.96, 3.921, 3.465], [1.96, 7.841, 3.465], [0.0, 0.0, 4.852], [0.0, 3.921, 4.852], [0.0, 7.841, 4.852], [-3.921, 3.921, 4.852], [-3.921, 7.841, 4.852], [-3.921, 11.762, 4.852], [-0.006, 1.944, 6.265], [0.023, 5.884, 6.206], [-0.008, 9.793, 6.252], [-3.912, 5.895, 6.245], [-3.901, 9.783, 6.233], [-3.978, 13.73, 6.238], [-2.006, 13.717, 7.567], [-1.899, 5.902, 7.587], [-5.849, 9.695, 7.617], [-1.967, 9.775, 7.657], [1.938, 9.795, 7.66], [1.91, 5.896, 7.675], [-5.81, 11.668, 8.923], [-1.992, 7.807, 9.059], [-1.865, 11.79, 8.968], [-1.953, 3.965, 8.986], [-5.971, 7.75, 9.088], [1.813, 7.875, 9.124], [-3.96, 6.99, 10.196], [0.061, 3.768, 10.267], [-3.828, 11.838, 10.302], [-3.863, 4.569, 10.328], [3.783, 7.758, 10.485], [-0.149, 8.077, 10.62], [-4.016, 9.869, 11.607], [0.843, 5.402, 11.749], [-0.198, 1.92, 11.812], [-4.34, 13.632, 11.873], [-0.647, 10.222, 11.917], [-3.384, 7.056, 12.51], [-2.625, 11.864, 12.812], [-0.424, 7.204, 12.783], [-3.465, 4.466, 12.769], [-5.888, 9.849, 13.054], [-1.97, 2.732, 13.453], [-1.138, 5.013, 13.466], [-2.356, 9.161, 13.299], [-5.381, 5.768, 13.831], [1.502, 7.463, 14.104], [1.805, 4.737, 14.26], [-3.876, 14.045, 14.309], [-5.05, 8.003, 14.409], [0.007, 0.889, 14.524], [-3.795, 10.647, 14.415], [-0.84, 8.439, 14.905], [-0.84, 11.176, 15.119], [-0.194, 6.176, 15.419], [-2.959, 6.481, 15.345], [1.35, 9.426, 15.515], [-5.881, 10.342, 15.562], [-0.844, 3.63, 15.902], [-5.579, 5.621, 16.256], [-3.092, 9.309, 16.191], [2.283, 7.011, 16.731], [-3.001, 4.383, 17.033], [-0.636, 8.366, 17.189], [-3.831, 11.974, 17.08], [-5.628, 8.066, 17.151], [1.323, 4.635, 17.159], [-0.182, 1.376, 17.231], [-3.304, 6.898, 18.005], [-1.374, 10.971, 17.854], [-0.826, 6.016, 18.22], [1.18, 9.943, 18.318], [-3.65, 14.305, 18.427], [-5.646, 10.343, 18.493], [-5.273, 5.428, 19.131], [-3.184, 9.353, 18.926], [1.59, 7.453, 19.265], [-0.394, 3.514, 18.998], [-0.955, 8.509, 19.878], [-2.898, 4.485, 19.833], [1.986, 4.898, 19.876], [0.078, 1.0, 19.937], [-3.398, 11.762, 20.05], [-5.249, 7.926, 20.052], [-0.331, 6.119, 20.91], [1.388, 9.732, 21.017], [-2.91, 6.778, 21.043], [-0.991, 10.799, 21.153], [-3.877, 14.34, 21.168], [-5.919, 10.452, 21.241], [1.701, 7.373, 22.115], [-0.687, 3.674, 21.595], [-5.388, 5.462, 22.028], [-3.286, 9.368, 21.731]]}}], "notes_on_the_results": {"notes": ["in 1 of its 2 cells the two crystals have mixed, so the interface isn't abrupt: the barrier there is that of the mixed layer found, and not of the contact's own crystal and face, and the interface energy includes the heat of that reaction, as far as this thin cell and short search let it go", "the search could add or remove atoms at the chemical potentials given, as if from a reservoir, and the interface energy includes what that gained; had the two crystals been their only source, with pure elements left over, the same cells would give 0.64 J/m², or less if those elements reacted in turn"]}, "run_times": ["structure search with the learned potential PET-MAD, 2 runs (185 to 225 atoms): 1,176 to 1,382 s each on 16 vCPUs (AMD EPYC).", "r²SCAN relaxation in our DFT code (225 atoms): 361 s on 60 vCPUs (AMD EPYC).", "r²SCAN single point in our DFT code (225 atoms): 1,001 s on 60 vCPUs (AMD EPYC).", "r²SCAN relaxation in our DFT code (185 atoms): 417 s on 16 vCPUs (AMD EPYC).", "r²SCAN single point in our DFT code (185 atoms): 254 s on 60 vCPUs (AMD EPYC)."]}